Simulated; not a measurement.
{"formula": "Si", "space_group": "Fd-3m", "property": "dielectric response", "method": {"name": "r²SCAN perturbation theory, at 0 K", "program": "dft", "known_error": "In our tests against measurements, in r²SCAN, electronic permittivities of main-group and closed-shell compounds were typically 4% too high (65 crystals), and static ones under 20 were 4% off (85, mostly measured at room temperature)."}, "notes": ["The indices and the reflectance, at normal incidence, hold well below the gap and above the vibrations, and the polarisability is by Clausius and Mossotti's relation.", "Tensors have x along a and y in the plane of a and b, and a Born tensor is that of the atom at its site's listed position, with a row for each direction of the field. An element's sites are numbered in the structure's order.", "The listed frequencies are harmonic, at Γ and transverse, with each degenerate set given once. Stability away from Γ wasn't calculated.", "The remaining notes are on the crystal's structure and ground state.", "A crystal with this formula and space group has been made, but this one began from another, predicted structure, and needn't have the same arrangement of atoms.", "The gap in r²SCAN is typically 20 to 30% too narrow, by our tests."], "caution": "Some of these results are doubtful; see the notes after them.", "values": {"static_permittivity": 9.29, "electronic_permittivity": 9.28, "ionic_permittivity": 0.01, "refractive_index": 3.05, "principal_refractive_indices": [3.046, 3.046, 3.046], "birefringence": 0.0, "reflectance_below_the_gap": 0.256, "electronic_polarisability_Å3_per_formula_unit": 4.08, "static_permittivity_tensor": [[9.29, 0, 0], [0, 9.29, 0], [0, 0, 9.29]], "electronic_permittivity_tensor": [[9.28, 0, 0], [0, 9.28, 0], [0, 0, 9.28]], "born_charges_e": [{"site": "Si1", "mean": -0.02}, {"site": "Si2", "mean": -0.03, "tensor": [[-0.03, -0.01, -0.01], [-0.01, -0.03, -0.01], [-0.01, -0.01, -0.03]]}, {"site": "Si3", "mean": 0.01, "tensor": [[0.06, -0.09, 0.01], [-0.09, 0.06, 0.01], [-0.03, -0.03, -0.08]]}], "infrared_active_frequencies_cm-1": [178, 201, 272, 383, 427, 463, 477], "permittivity_that_each_adds": [0.0, 0.0, 0.0, 0.0, 0.0, 0.0, 0.0], "other_optical_frequencies_cm-1": [124, 136, 137, 154, 158, 169, 179, 186, 188, 191, 276, 287, 299, 322, 330, 364, 374, 397, 400, 406, 418, 424, 448, 459, 459, 464, 464, 469, 474, 480, 480, 485, 486, 488], "highest_polar_longitudinal_frequency_cm-1": 477}, "measured": ["Measured on Si (diamond, Fd-3m): electronic permittivity 11.9 (298 K).", "Measured on Si (diamond, Fd-3m): electronic permittivity 12.", "Measured on Si (diamond, Fd-3m): electronic permittivity 11.6 (300 K).", "Measured on Si (diamond, Fd-3m): highest zone-centre phonon 520.2 cm⁻¹ (single crystal, 298 K, Raman scattering).", "Measured on Si (diamond cubic, Fd-3m): highest zone-centre phonon 520 cm⁻¹ (single crystal, micro-Raman).", "Measured on Si (diamond, Fd-3m): highest zone-centre phonon 521 cm⁻¹ (Raman scattering).", "Measured on Si (diamond, Fd-3m): refractive index 3.44 (at 2500 nm).", "Measured on Si (amorphous): refractive index 3.6 (at 1060 nm, 298 K).", "Measured on Si (diamond cubic, Fd-3m): refractive index 3.419 (at 10000 nm, 300 K, FTS transmittance).", "Measured on Si (amorphous): static permittivity 11.7 (hydrogenated a-Si:H).", "Measured on Si (diamond structure, Fd-3m): static permittivity 11.9 (298 K).", "Measured on Si (diamond, Fd-3m): zone-centre LO phonon 519 cm⁻¹ (300 K).", "Measured on Si (diamond, Fd-3m): zone-centre LO phonon 15.53 THz.", "Measured on Si (diamond, Fd-3m): zone-centre LO phonon 520 cm⁻¹ (degenerate with TO, Raman)."], "structure": {"origin_choice": 2, "cell": {"a": 14.684}, "sites": [["Si", "8a", 0.125, 0.125, 0.125], ["Si", "32e", 0.217, 0.217, 0.217], ["Si", "96g", 0.0675, 0.0675, 0.3705]], "relaxed_in": "r²SCAN", "starting_structure": "a calculated one from the Open Quantum Materials Database"}, "ground_state": {"method": "r²SCAN", "program": "dft", "energy_above_hull_meV_per_atom": 82, "magnetic_order": "none"}, "notes_on_the_results": {"notes": ["The k-mesh may be coarse for the vibrations. It wasn't refined further, since a small error in their forces would change the static permittivity by under 4%.", "The structure's symmetry forbids piezoelectricity.", "The remaining notes are on the crystal's structure and ground state.", "Another structure of this formula, a measured one (COD 4104917) in space group Fd-3m too but with its atoms arranged differently, lies 82 meV per atom below the crystal."]}, "run_times": {"this_property": ["r²SCAN DFPT Γ-point phonons, permittivity and Born charges with their ground state (34 atoms, 3×3×3 k-mesh, further k-points of its own for the field's response): 51 s on 16 vCPUs (AMD EPYC)."]}}